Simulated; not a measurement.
{"formula": "FeTh2S5", "space_group": "C2/c", "property": "band gap", "method": {"name": "HSE06, without phonons or spin–orbit coupling, but for the values that name the coupling", "program": "dft", "known_error": "In our tests on 44 magnetic insulators of 3d metals, HSE06 missed the measured gap, mostly an edge of absorption, by 0.7 eV on average, and was usually too wide."}, "notes": ["HSE06 can open a false gap in a magnetic chalcogenide, pnictide or intermetallic compound of V, Cr, Fe, Co or Ni that is really a metal, or make a real gap far too wide: in one of our tests three times the measured one.", "Excitations within a partly filled d shell can absorb light far below this gap.", "That is with the moments along c, and is only an estimate, since a magnet's band edges may be other states in the two methods.", "Coordinates of k are in the reciprocal axes of the conventional cell.", "The remaining notes are on the crystal's structure and ground state.", "r²SCAN can choose the wrong magnetic order, or give one to a crystal that really has none."], "values": {"band_gap_eV": 2.53, "gap_type": "indirect", "valence_top_at": "Γ", "conduction_bottom_at": "zone-boundary point k = (0.5, 0.5, 0)", "least_direct_gap_eV": 2.59, "least_direct_gap_at": "Γ", "band_gap_with_spin_orbit_eV": 2.53}, "structure": {"cell": {"a": 15.027, "b": 6.45, "c": 7.192, "beta": 97.11}, "sites": [["Fe", "4c", 0.25, 0.25, 0], ["Th", "8f", 0.1066, 0.2221, 0.5776], ["S", "4e", 0, 0.0734, 0.25], ["S", "8f", 0.0914, 0.3729, 0.9331], ["S", "8f", 0.2211, 0.0733, 0.3103]], "relaxed_in": "r²SCAN", "starting_structure": "a calculated one from the Materials Project"}, "ground_state": {"method": "r²SCAN", "program": "dft", "energy_above_hull_meV_per_atom": 20, "band_gap_eV": 0.94, "band_gap_with_spin_orbit_eV": 0.93, "magnetic_order": "antiferromagnetic"}, "notes_on_the_results": {"notes": ["Spin–orbit coupling doesn't change the gap in r²SCAN on this structure, and so is taken not to change HSE06's."]}, "run_times": {"this_property": ["HSE06 single point with band energies (16 atoms, 30 k-points, bands at 8 k-points, spin-polarised): 1.9 min on 16 vCPUs (AMD EPYC)."]}}